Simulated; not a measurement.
{"material": "amorphous Si₂N₂O", "defect": "Ga in place of Si", "method": "These results are calculated by density functional theory, in the hybrid HSE06 unless a key names another functional. The film is modelled by 6 periodic cells, with no surface, which were chosen from 32 for a low energy, a wide gap and few dangling bonds. First the learned potential PET-MAD-S 1.6 quenched 1 from the melt at about 60 K/ps, with springs to keep hot anions from pairing; learned NEP potentials quenched 5 from the melt at about 4 K/ps and a chosen density, with springs against gas molecules, and the learned PET-MAD-S 1.6 annealed those. r²SCAN then aged each by keeping whichever of over 100 local disturbances lowered it, and r²SCAN+rVV10 relaxed it to zero stress. Plain r²SCAN then relaxed its atoms once more. Each site is a random Si atom of a cell. The film only relaxes about the defect, and isn't melted or annealed with it, so an impurity that was there during growth may be bonded otherwise. Our plane-wave PAW DFT code relaxed each charge at fixed volume and spin, first in r²SCAN (500 eV) from distorted starts and from the neighbouring charges' structures, and then in HSE06 (450 eV) from the best of those, at the k-point (¼, ¼, ¼), with Γ too for the band edges. Spin–orbit coupling and zero-point motion are left out. Charged cells have Kumagai and Oba's correction, and vertical levels that of Gake et al., both in our own code, with the film's dielectric constants from perturbation theory in r²SCAN, at Γ in one to three of its cells.", "known_error": "In our tests, mostly on vacancies, H and main-group guests in oxides and nitrides, a site's thermodynamic level in HSE06 moved by 0.05 eV in VASP at the same structures (root mean square), by 0.2 in a cell four times as large, and by 0.2 with 60% more starts, which moved a mean of six sites by 0.1. Most hardly moved, and a few by 1 eV or more. Those starts moved HSE06's vertical levels by 0.4 eV, and formation energies in both HSE06 and r²SCAN by 0.2, apart from two sites in Si₃N₄. Where we compared them, HSE06's gaps of such cells lay from about 1.5 eV under measured ones (SiO₂ and AlN) to about 1 over (Nb₂O₅), so whether a level near an edge is in a real film's gap isn't settled.", "check_against_measurements": "We found no measured level of an identified defect in an amorphous nitride. In HSE06, eleven vertical levels in amorphous oxides were 0.9 eV from measured absorption, photoemission and detrapping energies (root mean square), which misses our bar of 0.6, though an absorption also has the attraction that these leave out. The error in a change was 1.2 eV, against 2.1 for predicting none. HSE06's thermodynamic levels in two silicate glasses failed against redox potentials in melts: under 80% of pairs were in order, and changes were worse than predicting none. A melt compensates each charge and these cells don't, and the errors follow the defect's charge, by about 1 eV for each unit.", "definitions": "A level is the Fermi level at which two relaxed charges are equal in energy, whatever barrier lies between them. A vertical level keeps the atoms of its first charge, and has no attraction between electron and hole. Each method's edges are its own highest filled and lowest empty levels of the same cell with nothing added. They can be tail states, and they and the film's own traps can lie on the miscoordinated atoms that a fast quench leaves. U is the level at which a charge gains an electron less that at which it loses one. It is given only at sites where every carrier is on or beside the defect, and the spin on the Ga changes in both steps with no bond between anions made or broken, so its mean needn't be the difference of the mean levels. A carrier counts as spread if under about half of it lies in a sphere of 15 atoms' volume. So small a cell can't hold a shallow, hydrogen-like state. A state with no unpaired electron is spin-restricted. Each method has its own state of each charge, which is the lowest that it found, except that one with a spread carrier has to be 0.7 eV lower to count, and one with a carrier trapped elsewhere 0.5 eV. Charges that weren't tried can be lower, as the film itself can trap further carriers. A bond is any contact within 0.45 Å of the covalent radii's sum that no third atom bridges at over 80°. Formation energies have the Fermi level at the method's own valence edge, and exchange atoms with α-Ga and Si. They leave out what the glass itself gained, where undoing the defect shows a gain. If the Ga held all the change, its formal valence would be the charge plus 4. An atom's spin or share is that in its Voronoi cell.", "charges_tried": ["0", "−1", "−2"], "charges_left_out_as_too_large_for_the_cell": ["−3"], "site": "1 of 6", "place_angstrom": [0.05, 3.86, 1.82], "bonds_of_the_Si_that_was_there_in_r2scan": "O at 1.61, O at 1.63, N at 1.75, N at 1.75 Å", "the_host_cells_atoms_by_number_of_bonds_in_r2scan": {"N": {"3": 44}, "O": {"2": 22}, "Si": {"4": 44}}, "structure_before_relaxing_made_from_the_r2scan_host": {"lattice_angstrom": [[11.022, -0.137, 0.061], [-0.137, 10.921, 0.035], [0.061, 0.035, 10.791]], "positions_angstrom": {"N1": [3.45, 0.89, 3.95], "N2": [7.99, 3.3, 9.17], "N3": [1.53, 9.65, 4.34], "N4": [6.12, 5.06, 7.89], "N5": [3.49, 0.44, 9.02], "N6": [10.26, 2.83, 3.14], "N7": [5.55, 7.4, 6.23], "N8": [6.37, 1.04, 4.39], "N9": [5.03, 4.61, 10.49], "N10": [3.64, 9.05, 10.58], "N11": [4.93, 0.68, 6.58], "N12": [4.88, 2.7, 8.5], "N13": [4.54, 2.79, 2.05], "N14": [6.62, 2.12, 0.44], "N15": [1.38, 8.79, 1.58], "N16": [0.16, 9.2, 6.72], "N17": [6.08, 4.74, 2.17], "N18": [4.64, 6.94, 9.14], "N19": [0.5, 1.02, 10.42], "N20": [4.67, 9.4, 4.94], "N21": [1.73, 7.89, 9.53], "N22": [10.86, 1.03, 7.78], "N23": [0.22, 6.28, 5.93], "N24": [6.95, 2.76, 6.6], "N25": [2.53, 2.38, 7.16], "N26": [7.3, 9.43, 4.46], "N27": [10.36, 9.59, 9.31], "N28": [8.84, 5.11, 7.34], "N29": [10.56, 7.89, 3.03], "N30": [3.05, 0.75, 0.91], "N31": [2.53, 7.8, 6.18], "N32": [8.3, 6.75, 2.13], "N33": [10.37, 7.36, 0.24], "N34": [9.1, 0.98, 10.05], "N35": [9.21, 7.87, 5.26], "N36": [0.75, 1.43, 5.12], "N37": [8.6, 5.72, 10.04], "N38": [2.05, 6.96, 3.7], "N39": [0.64, 3.85, 7.04], "N40": [9.26, 0.19, 4.24], "N41": [9.79, 4.44, 0.94], "N42": [3.1, 6.57, 0.95], "N43": [4.09, 9.12, 7.78], "N44": [10.11, 7.2, 8.21], "O45": [8.88, 10.09, 6.84], "O46": [9.87, 9.85, 1.2], "O47": [10.54, 3.34, 9.5], "O48": [2.37, 10.61, 6.56], "O49": [6.84, 0.93, 8.58], "O50": [6.06, 7.17, 3.55], "O51": [3.49, 4.93, 3.18], "O52": [5.25, 3.57, 4.64], "O53": [3.29, 4.76, 8.22], "O54": [2.64, 5.07, 5.75], "O55": [0.96, 5.16, 2.22], "O56": [7.74, 3.3, 3.99], "O57": [2.48, 2.73, 9.91], "O58": [1.22, 2.88, 1.32], "O59": [0.76, 0.7, 2.84], "O60": [7.61, 0.08, 2.02], "O61": [5.17, 0.2, 2.26], "O62": [9.73, 3.52, 5.61], "O63": [5.55, 10.76, 10.72], "O64": [5.86, 6.99, 0.84], "O65": [9.43, 5.41, 3.97], "O66": [7.38, 7.38, 8.23], "Si67": [5.92, 6.76, 7.84], "Si68": [9.25, 3.81, 4.11], "Si69": [10.39, 4.69, 6.56], "Si70": [5.65, 3.52, 0.91], "Si71": [5.9, 1.73, 7.52], "Si72": [6.59, 2.67, 4.93], "Si73": [6.59, 6.4, 2.18], "Si74": [6.31, 0.56, 1.16], "Si75": [4.82, 4.06, 3.15], "Si76": [1.79, 0.45, 4.12], "Si77": [10.37, 7.54, 6.53], "Si78": [-0.01, 8.1, 9.4], "Si79": [3.89, 10.71, 10.58], "Si80": [7.62, 0.06, 3.66], "Si81": [3.29, 2.1, 8.67], "Si82": [8.79, 9.6, 5.28], "Si83": [3.92, 1.23, 2.32], "Si84": [9.26, 6.14, 0.75], "Si85": [4.81, 4.37, 8.78], "Si86": [4.87, 0.24, 4.88], "Si87": [9.22, 4.12, 10.12], "Si88": [6.03, 8.3, 4.73], "Si89": [10.08, 10.69, 10.61], "Si90": [1.87, 6.44, 5.35], "Si91": [4.15, 8.36, 6.25], "Si92": [1.65, 9.28, 5.99], "Si93": [9.28, 7.0, 3.66], "Si94": [0.86, 2.12, 6.69], "Si95": [7.5, 4.04, 7.65], "Si96": [10.61, 1.26, 3.86], "Si97": [2.34, 4.12, 7.06], "Si98": [3.67, 10.72, 7.55], "Si99": [4.69, 6.29, 10.82], "Si100": [10.53, 1.73, 9.34], "Si101": [10.69, 8.48, 1.47], "Si102": [2.33, 8.04, 0.41], "Si103": [8.66, 6.42, 8.5], "Si104": [7.6, 1.76, 9.76], "Si105": [10.28, 10.24, 7.7], "Si106": [1.23, 8.39, 3.25], "Si107": [1.76, 1.75, 0.3], "Si108": [2.42, 5.86, 2.42], "Si109": [3.47, 8.23, 9.07], "Ga110": [0.05, 3.86, 1.82]}}, "gap_in_hse06_ev": 5.14, "gap_in_r2scan_ev": 4.16, "levels": [{"charges": "0/−1", "above_valence_edge_in_hse06_ev": 0.6, "below_conduction_edge_in_hse06_ev": 4.54, "above_valence_edge_in_r2scan_ev": 0.14, "notes_on_hse06": ["Here a carrier lies mainly on the film's atoms beyond the defect's first neighbours at charge 0, in a trap that the film has anyway or that the defect made."]}, {"charges": "−1/−2", "above_valence_edge_in_hse06_ev": 4.86, "below_conduction_edge_in_hse06_ev": 0.28, "above_valence_edge_in_r2scan_ev": 4.11, "notes_on_hse06": ["Here a carrier lies mainly on the film's atoms beyond the defect's first neighbours at charge −2, in a trap that the film has anyway or that the defect made."]}], "states_in_hse06": [{"charge": "0", "unpaired_electrons": 1, "carriers": "some trapped elsewhere in the film", "lowest_of_the_charges_tried_at_fermi_levels": "below 0.60 eV", "formation_energy_in_r2scan_ev": 4.04, "bonds_of_the_added_Ga": "O at 1.82, O at 1.83, N at 1.90, N at 1.91 Å", "atoms_with_most_spin": [{"atom": "N21", "spin": 0.47, "from_the_added_atom_angstrom": 5.3, "bonds": "Si at 1.81, Si at 1.86, Si at 1.87 Å"}, {"atom": "N10", "spin": 0.43, "from_the_added_atom_angstrom": 6.6, "bonds": "Si at 1.72, Si at 1.72, Si at 1.73 Å"}], "other_minima": [{"uncorrected_energy_over_this_in_hse06_ev": 0.23, "unpaired_electrons": 1}, {"uncorrected_energy_over_this_in_hse06_ev": 0.29, "unpaired_electrons": 1}], "unpaired_electrons_tried_in_either_method": [1], "starts": {"HSE06": 3, "r²SCAN": 14}, "largest_force_ev_per_angstrom": 0.015, "relaxed_positions_of_atoms_that_moved_over_0.15_angstrom": {"N6": [10.15, 2.7, 3.2], "N41": [9.61, 4.45, 0.91], "O55": [1.02, 5.35, 2.0], "O58": [1.53, 2.8, 1.52]}}, {"charge": "−1", "unpaired_electrons": 0, "lowest_of_the_charges_tried_at_fermi_levels": "above 0.60 eV and below 4.86 eV", "formation_energy_in_r2scan_ev": 4.18, "correction_included_in_hse06_ev": 0.23, "bonds_of_the_added_Ga": "O at 1.82, O at 1.82, N at 1.90, N at 1.91 Å", "unpaired_electrons_tried_in_either_method": [0], "starts": {"HSE06": 1, "r²SCAN": 7}, "largest_force_ev_per_angstrom": 0.009, "relaxed_positions_of_atoms_that_moved_over_0.15_angstrom": {"N6": [10.14, 2.69, 3.21], "N41": [9.6, 4.44, 0.91], "O55": [1.01, 5.32, 2.03], "O58": [1.52, 2.77, 1.52]}}, {"charge": "−2", "unpaired_electrons": 1, "carriers": "some trapped elsewhere in the film", "lowest_of_the_charges_tried_at_fermi_levels": "above 4.86 eV", "formation_energy_in_r2scan_ev": 8.29, "correction_included_in_hse06_ev": 0.97, "bonds_of_the_added_Ga": "O at 1.82, O at 1.83, N at 1.90, N at 1.91 Å", "atoms_with_most_spin": [{"atom": "Si93", "spin": 0.51, "from_the_added_atom_angstrom": 4.3, "bonds": "O at 1.68, N at 1.75, N at 1.91, N at 2.00 Å"}, {"atom": "N35", "spin": 0.12, "from_the_added_atom_angstrom": 5.9, "bonds": "Si at 1.68, Si at 1.71, Si at 2.00 Å"}], "other_minima": [{"uncorrected_energy_over_this_in_hse06_ev": 0.67, "unpaired_electrons": 1, "carriers": "on or beside the defect"}], "unpaired_electrons_tried_in_either_method": [1], "starts": {"HSE06": 3, "r²SCAN": 12}, "largest_force_ev_per_angstrom": 0.046, "relaxed_positions_of_atoms_that_moved_over_0.15_angstrom": {"N6": [10.16, 2.71, 3.21], "N16": [0.32, 9.21, 6.92], "N19": [0.46, 1.11, 10.55], "N35": [9.37, 7.99, 5.42], "N41": [9.6, 4.41, 0.87], "O45": [8.98, 10.17, 6.93], "O50": [5.92, 7.26, 3.41], "O55": [1.0, 5.33, 1.97], "O58": [1.55, 2.79, 1.53], "Si93": [9.07, 7.0, 3.71]}}]}